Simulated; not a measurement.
{"formula": "IrAs3", "space_group": "Im-3", "property": "phonon spectrum", "method": {"name": "harmonic phonons by finite displacements in r²SCAN", "program": "The DFT code for the forces and phonopy 4.13 for the interpolation, with our own scripts for the force constants and sums", "known_error": "In our tests of r²SCAN on insulators without moments, the highest optical frequency at Γ, without any longitudinal shift, was typically 1.3% from the measured one (91 crystals) and the entropy at 298 K 1.2% (62), with nine in ten within about 6 and 4%, but one soft polar mode was 30% too low."}, "notes": ["The force constants are from frozen waves at 3 distinct wavevectors, on a superlattice that is at least 14 Å across.", "The LO–TO splitting is from Born charges and ε∞ found by perturbation theory with r²SCAN.", "The sums over the modes are given whether or not the crystal survives to each temperature, and leave out anharmonicity and thermal expansion.", "An instability between the calculated wavevectors could be missed, as could a weak one to a uniform strain.", "The Debye temperature is that of a Debye spectrum with the same mean frequency, and can lie far from the usual one, which rests on the sound waves.", "The dispersion's lines are in the reciprocal axes of the conventional cell, and run from Γ up to the wave that doubles the primitive cell. A point with * is interpolated, which is least sure for the lowest branches, and can make a real mode imaginary. At ζ = 0 the longitudinal modes have their shift for that direction.", "The values leave out spin–orbit coupling."], "caution": "The crystal's structure or ground state is in some doubt; see the notes after the results.", "values": {"has_imaginary_modes": false, "highest_frequency_cm-1": 315, "optical_frequencies_at_gamma_cm-1": [123, 128, 128, 128, 132, 132, 132, 134, 134, 144, 144, 144, 167, 167, 167, 187, 187, 187, 194, 194, 194, 206, 206, 226, 241, 241, 241, 241, 241, 241, 249, 249, 249, 261, 272, 279, 279, 281, 281, 281, 282, 282, 289, 289, 289], "frequencies_at_zone_boundary_cm-1": {"N": [78, 80, 83, 94, 107, 120, 123, 129, 132, 134, 137, 139, 140, 149, 153, 153, 163, 167, 170, 173, 182, 201, 204, 206, 219, 222, 222, 233, 234, 236, 242, 243, 246, 248, 257, 260, 262, 262, 263, 269, 277, 280, 281, 282, 283, 286, 295, 297], "H": [80, 80, 80, 107, 107, 107, 128, 128, 128, 142, 142, 142, 150, 150, 150, 159, 159, 160, 163, 163, 163, 211, 211, 211, 224, 224, 224, 226, 226, 236, 252, 252, 252, 252, 252, 252, 255, 255, 267, 267, 267, 276, 276, 276, 280, 288, 288, 315]}, "dispersion_cm-1": {"(ζ, 0, 0)": {"ζ = 0": [0, 0, 0, 123, 128, 128, 128, 132, 132, 132, 133, 133, 144, 144, 145, 167, 167, 167, 187, 187, 187, 194, 194, 206, 206, 207, 226, 241, 241, 241, 241, 241, 245, 249, 249, 254, 261, 272, 279, 279, 281, 281, 281, 282, 282, 289, 289, 289], "ζ = 1/2*": [58, 59, 96, 100, 104, 116, 120, 132, 133, 134, 137, 143, 146, 148, 154, 154, 157, 164, 173, 174, 183, 200, 205, 206, 214, 218, 226, 234, 234, 240, 243, 244, 246, 249, 254, 258, 259, 266, 271, 271, 272, 277, 281, 282, 283, 287, 287, 304], "ζ = 1": [80, 80, 80, 107, 107, 107, 128, 128, 128, 142, 142, 142, 150, 150, 150, 159, 159, 160, 163, 163, 163, 211, 211, 211, 224, 224, 224, 226, 226, 236, 252, 252, 252, 252, 252, 252, 255, 255, 267, 267, 267, 276, 276, 276, 280, 288, 288, 315]}, "(ζ, ζ, 0)": {"ζ = 0": [0, 0, 0, 123, 128, 128, 128, 132, 132, 132, 133, 133, 144, 144, 145, 167, 167, 167, 187, 187, 187, 194, 194, 206, 206, 207, 226, 241, 241, 241, 241, 241, 245, 249, 249, 254, 261, 272, 279, 279, 281, 281, 281, 282, 282, 289, 289, 289], "ζ = 1/4*": [43, 47, 73, 106, 114, 116, 128, 131, 133, 134, 139, 140, 143, 147, 147, 160, 161, 165, 180, 183, 187, 194, 201, 204, 212, 213, 226, 237, 239, 240, 243, 244, 244, 248, 250, 256, 260, 268, 272, 275, 277, 281, 281, 282, 286, 288, 291, 292], "ζ = 1/2": [78, 80, 83, 94, 107, 120, 123, 129, 132, 134, 137, 139, 140, 149, 153, 153, 163, 167, 170, 173, 182, 201, 204, 206, 219, 222, 222, 233, 234, 236, 242, 243, 246, 248, 257, 260, 262, 262, 263, 269, 277, 280, 281, 282, 283, 286, 295, 297]}, "(ζ, ζ, ζ)": {"ζ = 0": [0, 0, 0, 123, 128, 128, 128, 132, 132, 132, 133, 133, 144, 144, 145, 167, 167, 167, 187, 187, 187, 194, 194, 206, 206, 207, 226, 241, 241, 241, 241, 241, 245, 249, 249, 254, 261, 272, 279, 279, 281, 281, 281, 282, 282, 289, 289, 289], "ζ = 1/2*": [86, 86, 98, 98, 98, 118, 118, 118, 136, 136, 136, 137, 149, 149, 149, 161, 161, 162, 172, 172, 172, 207, 207, 207, 222, 222, 222, 233, 233, 233, 243, 243, 243, 256, 256, 258, 258, 258, 262, 276, 276, 276, 283, 283, 291, 291, 291, 292], "ζ = 1": [80, 80, 80, 107, 107, 107, 128, 128, 128, 142, 142, 142, 150, 150, 150, 159, 159, 160, 163, 163, 163, 211, 211, 211, 224, 224, 224, 226, 226, 236, 252, 252, 252, 252, 252, 252, 255, 255, 267, 267, 267, 276, 276, 276, 280, 288, 288, 315]}}, "density_of_states": {"bin_width_cm-1": 20, "percent_of_modes": [0, 0, 1, 2, 5, 5, 11, 10, 9, 2, 8, 9, 13, 12, 12, 1]}, "mean_frequency_cm-1": 200, "mean_frequency_by_element_cm-1": {"Ir": 159, "As": 214}, "debye_temperature_of_the_mean_frequency_K": 384, "widest_gap_cm-1": 0, "zero_point_energy_meV_per_atom": 37.2, "vibrational_free_energy_meV_per_atom": {"50 K": 37, "100 K": 35, "200 K": 20, "298 K": -5, "600 K": -123, "1000 K": -339}, "vibrational_entropy_J_per_K_mol_atoms": {"50 K": 1.7, "100 K": 7.7, "200 K": 19.8, "298 K": 28.6, "600 K": 45.2, "1000 K": 57.8}, "isochoric_heat_capacity_J_per_K_mol_atoms": {"50 K": 4.5, "100 K": 13.3, "200 K": 20.8, "298 K": 22.9, "600 K": 24.4, "1000 K": 24.8}, "isochoric_specific_heat_at_298_K_J_per_g_K": 0.22, "mean_on_site_force_constant_N_per_m": {"Ir": 322, "As": 220}, "rms_displacement_along_one_axis_at_298_K_Å": {"Ir": 0.051, "As": 0.061}, "rms_displacement_along_one_axis_at_0_K_Å": {"Ir": 0.025, "As": 0.035}}, "structure": {"cell": {"a": 8.514}, "sites": [["Ir", "8c", 0.25, 0.25, 0.25], ["As", "24g", 0, 0.1451, 0.3479]], "relaxed_in": "r²SCAN", "starting_structure": "a measured one from the Crystallography Open Database"}, "ground_state": {"method": "r²SCAN", "program": "dft", "energy_above_hull_meV_per_atom": 0, "magnetic_order": "none"}, "notes_on_the_results": {"notes": ["The optical frequencies at Γ are without the shift of the longitudinal modes, which takes none above the highest.", "The zone's boundary is listed only where a wave doubles the cell. The softest mode there has 52% of its kinetic energy on As and 48% on Ir, and moves the atoms mostly across the wavevector. Ir moves furthest.", "The spectrum has no gap wider than 6 cm⁻¹.", "The remaining notes are on the crystal's structure and ground state.", "In r²SCAN, a gap as narrow as this crystal's is often half the real one, or less."]}, "run_times": {"this_property": ["r²SCAN single point (16 atoms, 6×6×6 k-mesh): 16 s on 4 vCPUs (AMD EPYC).", "r²SCAN single point, 23 runs: from 47 s (16 atoms, 6×6×6 k-mesh) to 3.4 min (32 atoms, 108 k-points) on 16 vCPUs (AMD EPYC), summing to 44 min.", "r²SCAN DFPT permittivity and Born charges with their ground state (16 atoms, 5×5×5 k-mesh, 9×9×9 k-mesh for the density and further k-points of its own for the field's response): 80 s on 16 vCPUs (AMD EPYC).", "phonopy, phonon spectrum and thermal properties from given force constants (16 atoms): 3 s on 4 vCPUs (AMD EPYC).", "phonopy, phonon density of states from given force constants (16 atoms): 2 s on 4 vCPUs (AMD EPYC).", "phonopy, phonon dispersion from given force constants (16 atoms): 2 s on 4 vCPUs (AMD EPYC).", "Together these used 12 vCPU-hours."]}}